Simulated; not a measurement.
{"formula": "Nd(SeO3)Cl", "space_group": "Pnma", "property": "Bader charges", "method": {"name": "r²SCAN, with Bader's analysis of the density", "program": "our DFT code", "known_error": "In our tests on ten compounds of lanthanides with 4f in the core, our DFT code's charge on the lanthanide was 0.03 to 0.08 e higher than VASP's, and no other element's differed by more."}, "notes": ["A Bader charge is not an oxidation state: in a salt it's usually smaller, and in an alloy it also counts how the atoms share the space.", "Our own script averages the atoms' charges, and gives any maximum of the density on a bond between two like atoms of a non-metal or metalloid to those atoms.", "The remaining notes are on the crystal's structure and ground state.", "Nd is calculated as trivalent, with its 4f electrons held in the core, so their moment and levels are left out. Its PAW file is pslibrary's, regenerated with an added f projector that was set by agreement with VASP.", "The gap in r²SCAN is usually too narrow, but the 4f levels that are left out, above all Pr's and Tb's, can really lie inside a wide gap, and make the real one narrower still."], "caution": "The crystal's structure or ground state is in some doubt; see the notes after the results.", "values": {"mean_charges_e": {"Nd": 2.29, "Se": 2.11, "Cl": -0.75, "O": -1.22}, "mean_basin_volumes_Å3": {"Nd": 16.7, "Se": 14.6, "Cl": 27.9, "O": 14.1}}, "structure": {"cell": {"a": 11.212, "b": 5.354, "c": 13.582}, "sites": [["Nd", "4c", 0.0702, 0.25, 0.0999], ["Nd", "4c", 0.4274, 0.25, 0.1448], ["Se", "4c", 0.1539, 0.25, 0.8169], ["Se", "4c", 0.2609, 0.25, 0.5298], ["Cl", "4c", 0.1674, 0.25, 0.2985], ["Cl", "4c", 0.4814, 0.25, 0.9305], ["O", "4c", 0.1581, 0.25, 0.9398], ["O", "4c", 0.4149, 0.25, 0.5277], ["O", "8d", 0.0589, 0.0031, 0.7929], ["O", "8d", 0.2439, 0.0055, 0.6093]], "relaxed_in": "r²SCAN", "starting_structure": "a measured one from the Crystallography Open Database"}, "ground_state": {"method": "r²SCAN", "program": "our DFT code", "energy_above_hull_meV_per_atom": 0, "magnetic_order_without_4f_moments": "none"}, "notes_on_the_results": {"notes": ["The remaining notes are on the crystal's structure and ground state.", "Learned potentials relaxed some other structures of this formula and put them higher, and DFT didn't calculate them, so one may still be lower."]}, "run_times": {"this_property": ["Our DFT code, r²SCAN single point with Bader charges (48 atoms, 60 k-points): 40 s on 16 vCPUs (AMD EPYC)."]}}